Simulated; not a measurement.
{"material": "amorphous Ga₀.₆Dy₀.₄O₁.₅ on GaN", "family": "amorphous insulators on GaN and silicon carbide", "design": {"channel": "GaN", "host": "Ga", "guest": "Dy", "share": 0.4, "nitrogen": 0}, "what": "one periodic stack of amorphous Ga₀.₆Dy₀.₄O₁.₅ and GaN(0001), with two interfaces", "formula": "Dy19Ga149H18N120O81", "method": "Quenched from the melt with the learned potential PET-MAD, and partly relaxed in r²SCAN (our DFT code) with the channel's inner planes held. The barriers use this stack's line-up, HSE06 edges for the channel, and dielectric-dependent PBE0 edges for the vibrating glass. The channel is two mirrored halves, whose backs are capped with hydrogen and face each other across a gap.", "check_against_measurements": {"summary": "Barriers for holes were compared with 18 photoemission values from three groups, mostly of simple oxides on GaN. A change of insulator within one group's values was 0.63 eV off, against 1.03 eV for predicting no change, but among the metal oxides alone it was hardly better than predicting no change. Barriers for electrons failed the same check (1.6 eV off, no better than no change), and oxynitrides, the interface's own dipole and the other properties are unchecked.", "properties": {"barrier for holes": {"bar": "missed, with an error in a change of 0.63 eV, where 0.5 was allowed and predicting no change gives 1.03", "least_change_taken_as_resolved": "0.65 eV"}}, "failed": {"barrier for electrons": "an error in a change of 1.63 eV, against a bar of 0.50 and 1.60 for predicting no change"}}, "known_limit": "Against 12 measured cases on GaN and SiC, ten of this method's conduction edges were within about 0.8 eV, as often high as low. MgO's was about 3 eV too low, and that of an oxide of Al and Ti 1.5 eV too high. So a change in the barrier for electrons between insulators was no better than predicting none. Where our DFT code holds a lanthanide's 4f shell in the core, it uses pslibrary's PAW files with an added f projector. That projector was set by agreement with VASP, so a repeat in VASP isn't wholly independent.", "caveats": ["The learned potential treated Dy as Y. DFT has Dy with its 4f shell in the core, so the edges leave out any 4f levels.", "By our own rule, a cell is partly crystallised if its cations' strongest Bragg peak is over half a perfect crystal's. Glassy ones have 0.15 to 0.4 of it, and some lie between.", "The hybrid's gaps of these glasses can miss those of real films by about 2 eV either way. Silica's is 9.9 eV against a measured 8.9 (Afanas'ev and Stesmans, 2000), and MgO's barriers on GaN are 2.3 eV for holes and 0.1 for electrons, against a measured 1.2 and 2.8 (Supardan and colleagues, 2019)."], "against_photoemission": "This very pair wasn't compared. In the check's Ga₂O₃ on GaN, the insulator's conduction edge over the channel's valence edge is 0.38 eV below one group's measured value, and the barrier for holes is within 0.1 eV of one group's measured value. This design may miss by another amount.", "quench_ps": 13.8, "partly_crystallised": false, "strongest_bragg_peak_of_the_cations": 0.184, "barriers_ev": {"electrons": 0.964, "holes": 1.094}, "r2scan_gap_at_one_k_point_ev": 2.398, "largest_force_left_ev_angstrom": 0.268, "structure_from_learned_potential": {"lattice_angstrom": [[9.567, 5.524, 0.0], [-9.567, 5.524, 0.0], [0.0, 0.0, 47.64]], "sites_fractional": [["Ga", 0.9987, 0.5007, 0.5871], ["Ga", 0.1626, 0.8324, 0.5886], ["Ga", 0.9955, 0.9992, 0.5887], ["Ga", 0.1625, 0.333, 0.5871], ["Ga", 0.3344, 0.6663, 0.5891], ["Ga", 0.3285, 0.164, 0.5892], ["Ga", 0.496, 0.4983, 0.5905], ["Ga", 0.6666, 0.8385, 0.5923], ["Ga", 0.4967, 0.997, 0.5856], ["Ga", 0.6606, 0.3294, 0.5906], ["Ga", 0.8248, 0.6639, 0.588], ["Ga", 0.8318, 0.169, 0.5883], ["N", 0.1685, 0.6692, 0.5756], ["N", 0.3274, 0.9981, 0.5748], ["N", 0.1634, 0.1644, 0.5757], ["N", 0.3325, 0.4995, 0.5751], ["N", 0.5009, 0.8313, 0.5753], ["N", 0.4955, 0.3315, 0.5764], ["N", 0.6599, 0.6687, 0.5769], ["N", 0.8307, 0.0001, 0.5759], ["N", 0.6648, 0.1677, 0.5753], ["N", 0.8268, 0.4958, 0.5755], ["N", 0.9948, 0.8318, 0.5755], ["N", 0.9967, 0.3341, 0.5742], ["Ga", 0.1677, 0.6674, 0.5345], ["Ga", 0.332, 0.9998, 0.534], ["Ga", 0.1665, 0.1662, 0.5344], ["Ga", 0.334, 0.5003, 0.5345], ["Ga", 0.5008, 0.8323, 0.5345], ["Ga", 0.4997, 0.3334, 0.535], ["Ga", 0.6651, 0.6673, 0.5353], ["Ga", 0.8324, 0.9993, 0.5348], ["Ga", 0.6672, 0.168, 0.5343], ["Ga", 0.8319, 0.4989, 0.5345], ["Ga", 0.9994, 0.8332, 0.5345], ["Ga", 0.9995, 0.3333, 0.5338], ["N", 0.0, 0.5, 0.521], ["N", 0.1667, 0.8333, 0.521], ["N", 0.0, 0.0, 0.521], ["N", 0.1667, 0.3333, 0.521], ["N", 0.3333, 0.6667, 0.521], ["N", 0.3333, 0.1667, 0.521], ["N", 0.5, 0.5, 0.521], ["N", 0.6667, 0.8333, 0.521], ["N", 0.5, 0.0, 0.521], ["N", 0.6667, 0.3333, 0.521], ["N", 0.8333, 0.6667, 0.521], ["N", 0.8333, 0.1667, 0.521], ["Ga", 0.0, 0.5, 0.4799], ["Ga", 0.1667, 0.8333, 0.4799], ["Ga", 0.0, 0.0, 0.4799], ["Ga", 0.1667, 0.3333, 0.4799], ["Ga", 0.3333, 0.6667, 0.4799], ["Ga", 0.3333, 0.1667, 0.4799], ["Ga", 0.5, 0.5, 0.4799], ["Ga", 0.6667, 0.8333, 0.4799], ["Ga", 0.5, 0.0, 0.4799], ["Ga", 0.6667, 0.3333, 0.4799], ["Ga", 0.8333, 0.6667, 0.4799], ["Ga", 0.8333, 0.1667, 0.4799], ["N", 0.1667, 0.6667, 0.4665], ["N", 0.3333, 1.0, 0.4665], ["N", 0.1667, 0.1667, 0.4665], ["N", 0.3333, 0.5, 0.4665], ["N", 0.5, 0.8333, 0.4665], ["N", 0.5, 0.3333, 0.4665], ["N", 0.6667, 0.6667, 0.4665], ["N", 0.8333, 1.0, 0.4665], ["N", 0.6667, 0.1667, 0.4665], ["N", 0.8333, 0.5, 0.4665], ["N", 0.0, 0.8333, 0.4665], ["N", 1.0, 0.3333, 0.4665], ["Ga", 0.1667, 0.6667, 0.4254], ["Ga", 0.3333, 1.0, 0.4254], ["Ga", 0.1667, 0.1667, 0.4254], ["Ga", 0.3333, 0.5, 0.4254], ["Ga", 0.5, 0.8333, 0.4254], ["Ga", 0.5, 0.3333, 0.4254], ["Ga", 0.6667, 0.6667, 0.4254], ["Ga", 0.8333, 1.0, 0.4254], ["Ga", 0.6667, 0.1667, 0.4254], ["Ga", 0.8333, 0.5, 0.4254], ["Ga", 0.0, 0.8333, 0.4254], ["Ga", 1.0, 0.3333, 0.4254], ["N", 0.0, 0.5, 0.412], ["N", 0.1667, 0.8333, 0.412], ["N", 0.0, 0.0, 0.412], ["N", 0.1667, 0.3333, 0.412], ["N", 0.3333, 0.6667, 0.412], ["N", 0.3333, 0.1667, 0.412], ["N", 0.5, 0.5, 0.412], ["N", 0.6667, 0.8333, 0.412], ["N", 0.5, 0.0, 0.412], ["N", 0.6667, 0.3333, 0.412], ["N", 0.8333, 0.6667, 0.412], ["N", 0.8333, 0.1667, 0.412], ["Ga", 0.0, 0.5, 0.3709], ["Ga", 0.1667, 0.8333, 0.3709], ["Ga", 0.0, 0.0, 0.3709], ["Ga", 0.1667, 0.3333, 0.3709], ["Ga", 0.3333, 0.6667, 0.3709], ["Ga", 0.3333, 0.1667, 0.3709], ["Ga", 0.5, 0.5, 0.3709], ["Ga", 0.6667, 0.8333, 0.3709], ["Ga", 0.5, 0.0, 0.3709], ["Ga", 0.6667, 0.3333, 0.3709], ["Ga", 0.8333, 0.6667, 0.3709], ["Ga", 0.8333, 0.1667, 0.3709], ["N", 0.1667, 0.6667, 0.3574], ["N", 0.3333, 1.0, 0.3574], ["N", 0.1667, 0.1667, 0.3574], ["N", 0.3333, 0.5, 0.3574], ["N", 0.5, 0.8333, 0.3574], ["N", 0.5, 0.3333, 0.3574], ["N", 0.6667, 0.6667, 0.3574], ["N", 0.8333, 1.0, 0.3574], ["N", 0.6667, 0.1667, 0.3574], ["N", 0.8333, 0.5, 0.3574], ["N", 0.0, 0.8333, 0.3574], ["N", 1.0, 0.3333, 0.3574], ["H", 0.3333, 1.0, 0.336], ["H", 0.1667, 0.1667, 0.336], ["H", 0.3333, 0.5, 0.336], ["H", 0.5, 0.8333, 0.336], ["H", 0.6667, 0.6667, 0.336], ["H", 0.6667, 0.1667, 0.336], ["H", 0.8333, 0.5, 0.336], ["H", 0.0, 0.8333, 0.336], ["H", 1.0, 0.3333, 0.336], ["Ga", 0.0021, 0.5003, 0.9999], ["Ga", 0.163, 0.8298, 0.0005], ["Ga", 0.9999, 0.9983, 0.0001], ["Ga", 0.1684, 0.3314, 0.9974], ["Ga", 0.3333, 0.6654, 0.9986], ["Ga", 0.3378, 0.1699, 0.9988], ["Ga", 0.5, 0.4993, 0.9991], ["Ga", 0.6659, 0.8274, 0.9988], ["Ga", 0.4995, 0.9973, 0.007], ["Ga", 0.6668, 0.3338, 0.0025], ["Ga", 0.8359, 0.6695, 0.0012], ["Ga", 0.8316, 0.1596, 0.9986], ["N", 0.1675, 0.665, 0.0134], ["N", 0.3323, 0.9989, 0.013], ["N", 0.1678, 0.1654, 0.0127], ["N", 0.3318, 0.4988, 0.0126], ["N", 0.5002, 0.8305, 0.0136], ["N", 0.5001, 0.3338, 0.0143], ["N", 0.6667, 0.6639, 0.0137], ["N", 0.8317, 0.9956, 0.0132], ["N", 0.6678, 0.1645, 0.0136], ["N", 0.8374, 0.5015, 0.014], ["N", 0.0012, 0.8349, 0.0146], ["N", 0.9985, 0.3306, 0.0118], ["Ga", 0.1669, 0.6661, 0.0543], ["Ga", 0.3316, 0.0004, 0.055], ["Ga", 0.1667, 0.1669, 0.0538], ["Ga", 0.3328, 0.4992, 0.0537], ["Ga", 0.5001, 0.8308, 0.055], ["Ga", 0.4994, 0.3339, 0.0547], ["Ga", 0.6664, 0.6659, 0.0544], ["Ga", 0.8332, 0.9992, 0.0541], ["Ga", 0.6689, 0.1678, 0.0553], ["Ga", 0.8348, 0.5011, 0.0547], ["Ga", 0.9999, 0.8338, 0.0549], ["Ga", 0.0005, 0.3331, 0.0535], ["N", 0.0, 0.5, 0.068], ["N", 0.1667, 0.8333, 0.068], ["N", 0.0, 0.0, 0.068], ["N", 0.1667, 0.3333, 0.068], ["N", 0.3333, 0.6667, 0.068], ["N", 0.3333, 0.1667, 0.068], ["N", 0.5, 0.5, 0.068], ["N", 0.6667, 0.8333, 0.068], ["N", 0.5, 0.0, 0.068], ["N", 0.6667, 0.3333, 0.068], ["N", 0.8333, 0.6667, 0.068], ["N", 0.8333, 0.1667, 0.068], ["Ga", 0.0, 0.5, 0.109], ["Ga", 0.1667, 0.8333, 0.109], ["Ga", 0.0, 0.0, 0.109], ["Ga", 0.1667, 0.3333, 0.109], ["Ga", 0.3333, 0.6667, 0.109], ["Ga", 0.3333, 0.1667, 0.109], ["Ga", 0.5, 0.5, 0.109], ["Ga", 0.6667, 0.8333, 0.109], ["Ga", 0.5, 0.0, 0.109], ["Ga", 0.6667, 0.3333, 0.109], ["Ga", 0.8333, 0.6667, 0.109], ["Ga", 0.8333, 0.1667, 0.109], ["N", 0.1667, 0.6667, 0.1225], ["N", 0.3333, 1.0, 0.1225], ["N", 0.1667, 0.1667, 0.1225], ["N", 0.3333, 0.5, 0.1225], ["N", 0.5, 0.8333, 0.1225], ["N", 0.5, 0.3333, 0.1225], ["N", 0.6667, 0.6667, 0.1225], ["N", 0.8333, 1.0, 0.1225], ["N", 0.6667, 0.1667, 0.1225], ["N", 0.8333, 0.5, 0.1225], ["N", 0.0, 0.8333, 0.1225], ["N", 1.0, 0.3333, 0.1225], ["Ga", 0.1667, 0.6667, 0.1635], ["Ga", 0.3333, 1.0, 0.1635], ["Ga", 0.1667, 0.1667, 0.1635], ["Ga", 0.3333, 0.5, 0.1635], ["Ga", 0.5, 0.8333, 0.1635], ["Ga", 0.5, 0.3333, 0.1635], ["Ga", 0.6667, 0.6667, 0.1635], ["Ga", 0.8333, 1.0, 0.1635], ["Ga", 0.6667, 0.1667, 0.1635], ["Ga", 0.8333, 0.5, 0.1635], ["Ga", 0.0, 0.8333, 0.1635], ["Ga", 1.0, 0.3333, 0.1635], ["N", 0.0, 0.5, 0.177], ["N", 0.1667, 0.8333, 0.177], ["N", 0.0, 0.0, 0.177], ["N", 0.1667, 0.3333, 0.177], ["N", 0.3333, 0.6667, 0.177], ["N", 0.3333, 0.1667, 0.177], ["N", 0.5, 0.5, 0.177], ["N", 0.6667, 0.8333, 0.177], ["N", 0.5, 0.0, 0.177], ["N", 0.6667, 0.3333, 0.177], ["N", 0.8333, 0.6667, 0.177], ["N", 0.8333, 0.1667, 0.177], ["Ga", 0.0, 0.5, 0.2181], ["Ga", 0.1667, 0.8333, 0.2181], ["Ga", 0.0, 0.0, 0.2181], ["Ga", 0.1667, 0.3333, 0.2181], ["Ga", 0.3333, 0.6667, 0.2181], ["Ga", 0.3333, 0.1667, 0.2181], ["Ga", 0.5, 0.5, 0.2181], ["Ga", 0.6667, 0.8333, 0.2181], ["Ga", 0.5, 0.0, 0.2181], ["Ga", 0.6667, 0.3333, 0.2181], ["Ga", 0.8333, 0.6667, 0.2181], ["Ga", 0.8333, 0.1667, 0.2181], ["N", 0.1667, 0.6667, 0.2315], ["N", 0.3333, 1.0, 0.2315], ["N", 0.1667, 0.1667, 0.2315], ["N", 0.3333, 0.5, 0.2315], ["N", 0.5, 0.8333, 0.2315], ["N", 0.5, 0.3333, 0.2315], ["N", 0.6667, 0.6667, 0.2315], ["N", 0.8333, 1.0, 0.2315], ["N", 0.6667, 0.1667, 0.2315], ["N", 0.8333, 0.5, 0.2315], ["N", 0.0, 0.8333, 0.2315], ["N", 1.0, 0.3333, 0.2315], ["H", 0.3333, 1.0, 0.2529], ["H", 0.1667, 0.1667, 0.2529], ["H", 0.3333, 0.5, 0.2529], ["H", 0.5, 0.8333, 0.2529], ["H", 0.6667, 0.6667, 0.2529], ["H", 0.6667, 0.1667, 0.2529], ["H", 0.8333, 0.5, 0.2529], ["H", 0.0, 0.8333, 0.2529], ["H", 1.0, 0.3333, 0.2529], ["O", 0.8535, 0.7694, 0.7059], ["Ga", 0.0417, 0.8851, 0.7096], ["Ga", 0.2119, 0.7566, 0.7463], ["O", 0.386, 0.2838, 0.7143], ["Dy", 0.6593, 0.4857, 0.6586], ["Dy", 0.9402, 0.1761, 0.8683], ["O", 0.8903, 0.574, 0.6724], ["O", 0.4757, 0.0479, 0.6757], ["O", 0.0398, 0.3996, 0.8542], ["Dy", 0.9764, 0.307, 0.9356], ["Ga", 0.2748, 0.5063, 0.7726], ["O", 0.7103, 0.0471, 0.8528], ["O", 0.6518, 0.8084, 0.9612], ["O", 0.4824, 0.986, 0.6234], ["O", 0.1662, 0.9479, 0.9156], ["O", 0.4704, 0.9859, 0.8066], ["O", 0.4031, 0.8913, 0.7393], ["O", 0.361, 0.6641, 0.6278], ["O", 0.1528, 0.3114, 0.9592], ["Ga", 0.0096, 0.8394, 0.9415], ["Dy", 0.1788, 0.1502, 0.9344], ["O", 0.6698, 0.5339, 0.7456], ["Ga", 0.4546, 0.0207, 0.7703], ["Dy", 0.4954, 0.1632, 0.714], ["O", 0.3349, 0.6807, 0.9605], ["O", 0.6852, 0.8788, 0.6318], ["O", 0.8532, 0.1805, 0.6266], ["Ga", 0.733, 0.9048, 0.8339], ["Ga", 0.1672, 0.5564, 0.8747], ["O", 0.2785, 0.079, 0.8301], ["Ga", 0.4847, 0.8106, 0.7191], ["O", 0.0911, 0.0234, 0.7367], ["O", 0.7438, 0.4665, 0.9161], ["O", 0.8389, 0.2271, 0.8015], ["Dy", 0.8403, 0.445, 0.8796], ["O", 0.5333, 0.273, 0.8621], ["Ga", 0.5072, 0.4677, 0.7241], ["O", 0.5974, 0.8667, 0.9077], ["O", 0.8247, 0.1377, 0.9602], ["O", 0.8805, 0.8186, 0.9128], ["Dy", 0.4814, 0.847, 0.6562], ["O", 0.1639, 0.3511, 0.6248], ["Ga", 0.1652, 0.99, 0.7703], ["Ga", 0.9704, 0.2341, 0.7126], ["Dy", 0.5262, 0.3623, 0.9346], ["O", 0.414, 0.943, 0.8664], ["O", 0.9995, 0.143, 0.9103], ["Dy", 0.9771, 0.1303, 0.7876], ["O", 0.2829, 0.6612, 0.8458], ["O", 0.5687, 0.5766, 0.6916], ["O", 0.2082, 0.8437, 0.7792], ["O", 0.2194, 0.4458, 0.6732], ["O", 0.4013, 0.4422, 0.8428], ["O", 0.1557, 0.9826, 0.6813], ["O", 0.0948, 0.8763, 0.8573], ["Ga", 0.7934, 0.2402, 0.7642], ["Ga", 0.481, 0.1302, 0.6422], ["O", 0.4979, 0.5024, 0.961], ["Ga", 0.4652, 0.3899, 0.8746], ["O", 0.2002, 0.2012, 0.776], ["O", 0.3436, 0.7013, 0.6945], ["O", 0.8554, 0.2734, 0.8978], ["Dy", 0.6353, 0.6959, 0.7775], ["Dy", 0.8606, 0.5306, 0.7164], ["O", 0.0699, 0.1653, 0.8316], ["O", 0.8121, 0.6424, 0.6262], ["O", 0.9949, 0.0039, 0.6288], ["Dy", 0.2511, 0.8286, 0.8251], ["Ga", 0.0721, 0.9983, 0.8323], ["O", 0.5575, 0.2972, 0.7969], ["O", 0.4018, 0.4607, 0.7566], ["Dy", 0.3563, 0.2783, 0.8091], ["O", 0.5682, 0.7684, 0.85], ["Ga", 0.2041, 0.515, 0.7074], ["O", 0.3161, 0.1281, 0.6288], ["Dy", 0.3025, 0.0491, 0.8783], ["Dy", 0.1874, 0.6924, 0.9326], ["O", 0.3398, 0.242, 0.9005], ["Dy", 0.4793, 0.6484, 0.9305], ["Ga", 0.9921, 0.4223, 0.8164], ["O", 0.1552, 0.3281, 0.7248], ["O", 0.9976, 0.505, 0.9583], ["Ga", 0.551, 0.9011, 0.8736], ["O", 0.226, 0.5959, 0.745], ["O", 0.5238, 0.5157, 0.9027], ["O", 0.9956, 0.4153, 0.7024], ["O", 0.6225, 0.3039, 0.6298], ["O", 0.0059, 0.5178, 0.6256], ["O", 0.885, 0.9285, 0.8555], ["O", 0.4252, 0.6305, 0.7969], ["Ga", 0.9754, 0.6557, 0.6403], ["O", 0.6806, 0.3495, 0.9647], ["O", 0.826, 0.6306, 0.8597], ["Ga", 0.8302, 0.5059, 0.9493], ["O", 0.6301, 0.883, 0.6909], ["O", 0.885, 0.162, 0.746], ["O", 0.1456, 0.8169, 0.9624], ["O", 0.0508, 0.605, 0.8945], ["O", 0.8358, 0.4235, 0.7602], ["O", 0.4827, 0.4845, 0.63], ["Ga", 0.2335, 0.2244, 0.7372], ["Ga", 0.9185, 0.8005, 0.8765], ["O", 0.0425, 0.6187, 0.8168], ["O", 0.2722, 0.5776, 0.9063], ["Ga", 0.3265, 0.4898, 0.6418], ["O", 0.9948, 0.9818, 0.9608], ["O", 0.926, 0.1451, 0.6778], ["O", 0.1162, 0.3958, 0.793], ["O", 0.7549, 0.9065, 0.7968], ["O", 0.0217, 0.9395, 0.7957], ["O", 0.1276, 0.825, 0.6283], ["Ga", 0.8678, 0.5937, 0.8247], ["Dy", 0.6179, 0.1841, 0.8298], ["O", 0.8622, 0.6754, 0.9624], ["Ga", 0.6918, 0.4406, 0.7763], ["Ga", 0.8518, 0.0322, 0.6453], ["Ga", 0.413, 0.6131, 0.8353], ["O", 0.6556, 0.3656, 0.6977], ["O", 0.6162, 0.1447, 0.7505], ["Ga", 0.6888, 0.7612, 0.7035], ["Ga", 0.145, 0.9918, 0.6446], ["Dy", 0.006, 0.3589, 0.6538], ["O", 0.8098, 0.4015, 0.8323], ["Dy", 0.7972, 0.956, 0.9322], ["O", 0.5938, 0.7533, 0.7375], ["O", 0.3507, 0.0967, 0.7567], ["O", 0.357, 0.1875, 0.961], ["O", 0.0689, 0.7414, 0.725], ["O", 0.7497, 0.5992, 0.7988]]}, "structure_after_r2scan": {"lattice_angstrom": [[9.567, 5.524, 0.0], [-9.567, 5.524, 0.0], [0.0, 0.0, 47.64]], "sites_fractional": [["Ga", 0.0002, 0.5015, 0.5874], ["Ga", 0.1651, 0.8343, 0.5888], ["Ga", 0.9973, 1.0, 0.5892], ["Ga", 0.1646, 0.3342, 0.5872], ["Ga", 0.3363, 0.6677, 0.5891], ["Ga", 0.3305, 0.1654, 0.5891], ["Ga", 0.4984, 0.4998, 0.5904], ["Ga", 0.6685, 0.8399, 0.5922], ["Ga", 0.4984, 0.9977, 0.5853], ["Ga", 0.6629, 0.3311, 0.5903], ["Ga", 0.8276, 0.6655, 0.5878], ["Ga", 0.8341, 0.1701, 0.5884], ["N", 0.1698, 0.6704, 0.5758], ["N", 0.3292, 0.9995, 0.5746], ["N", 0.1649, 0.1653, 0.5758], ["N", 0.3345, 0.5007, 0.5751], ["N", 0.5027, 0.8322, 0.5751], ["N", 0.4973, 0.3328, 0.5763], ["N", 0.6623, 0.67, 0.5767], ["N", 0.8331, 0.0013, 0.5758], ["N", 0.6669, 0.1688, 0.5752], ["N", 0.8289, 0.497, 0.5754], ["N", 0.9974, 0.8335, 0.5755], ["N", 0.9991, 0.3356, 0.5743], ["Ga", 0.1678, 0.6676, 0.5346], ["Ga", 0.3321, 0.9999, 0.5341], ["Ga", 0.1665, 0.1662, 0.5346], ["Ga", 0.3342, 0.5005, 0.5346], ["Ga", 0.501, 0.8324, 0.5345], ["Ga", 0.4998, 0.3336, 0.535], ["Ga", 0.6653, 0.6676, 0.5353], ["Ga", 0.8328, 0.9995, 0.5349], ["Ga", 0.6676, 0.1682, 0.5344], ["Ga", 0.8322, 0.4989, 0.5346], ["Ga", 0.9997, 0.8336, 0.5346], ["Ga", 0.9998, 0.3336, 0.5339], ["N", 0.0, 0.5, 0.521], ["N", 0.1667, 0.8333, 0.521], ["N", 0.0, 0.0, 0.521], ["N", 0.1667, 0.3333, 0.521], ["N", 0.3333, 0.6667, 0.521], ["N", 0.3333, 0.1667, 0.521], ["N", 0.5, 0.5, 0.521], ["N", 0.6667, 0.8333, 0.521], ["N", 0.5, 0.0, 0.521], ["N", 0.6667, 0.3333, 0.521], ["N", 0.8333, 0.6667, 0.521], ["N", 0.8333, 0.1667, 0.521], ["Ga", 0.0, 0.5, 0.4799], ["Ga", 0.1667, 0.8333, 0.4799], ["Ga", 0.0, 0.0, 0.4799], ["Ga", 0.1667, 0.3333, 0.4799], ["Ga", 0.3333, 0.6667, 0.4799], ["Ga", 0.3333, 0.1667, 0.4799], ["Ga", 0.5, 0.5, 0.4799], ["Ga", 0.6667, 0.8333, 0.4799], ["Ga", 0.5, 0.0, 0.4799], ["Ga", 0.6667, 0.3333, 0.4799], ["Ga", 0.8333, 0.6667, 0.4799], ["Ga", 0.8333, 0.1667, 0.4799], ["N", 0.1667, 0.6667, 0.4665], ["N", 0.3333, 1.0, 0.4665], ["N", 0.1667, 0.1667, 0.4665], ["N", 0.3333, 0.5, 0.4665], ["N", 0.5, 0.8333, 0.4665], ["N", 0.5, 0.3333, 0.4665], ["N", 0.6667, 0.6667, 0.4665], ["N", 0.8333, 1.0, 0.4665], ["N", 0.6667, 0.1667, 0.4665], ["N", 0.8333, 0.5, 0.4665], ["N", 0.0, 0.8333, 0.4665], ["N", 1.0, 0.3333, 0.4665], ["Ga", 0.1667, 0.6667, 0.4254], ["Ga", 0.3333, 1.0, 0.4254], ["Ga", 0.1667, 0.1667, 0.4254], ["Ga", 0.3333, 0.5, 0.4254], ["Ga", 0.5, 0.8333, 0.4254], ["Ga", 0.5, 0.3333, 0.4254], ["Ga", 0.6667, 0.6667, 0.4254], ["Ga", 0.8333, 1.0, 0.4254], ["Ga", 0.6667, 0.1667, 0.4254], ["Ga", 0.8333, 0.5, 0.4254], ["Ga", 0.0, 0.8333, 0.4254], ["Ga", 1.0, 0.3333, 0.4254], ["N", 0.0, 0.5, 0.412], ["N", 0.1667, 0.8333, 0.412], ["N", 0.0, 0.0, 0.412], ["N", 0.1667, 0.3333, 0.412], ["N", 0.3333, 0.6667, 0.412], ["N", 0.3333, 0.1667, 0.412], ["N", 0.5, 0.5, 0.412], ["N", 0.6667, 0.8333, 0.412], ["N", 0.5, 0.0, 0.412], ["N", 0.6667, 0.3333, 0.412], ["N", 0.8333, 0.6667, 0.412], ["N", 0.8333, 0.1667, 0.412], ["Ga", 0.0, 0.5, 0.3709], ["Ga", 0.1667, 0.8333, 0.3709], ["Ga", 0.0, 0.0, 0.3709], ["Ga", 0.1667, 0.3333, 0.3709], ["Ga", 0.3333, 0.6667, 0.3709], ["Ga", 0.3333, 0.1667, 0.3709], ["Ga", 0.5, 0.5, 0.3709], ["Ga", 0.6667, 0.8333, 0.3709], ["Ga", 0.5, 0.0, 0.3709], ["Ga", 0.6667, 0.3333, 0.3709], ["Ga", 0.8333, 0.6667, 0.3709], ["Ga", 0.8333, 0.1667, 0.3709], ["N", 0.1667, 0.6667, 0.3574], ["N", 0.3333, 1.0, 0.3574], ["N", 0.1667, 0.1667, 0.3574], ["N", 0.3333, 0.5, 0.3574], ["N", 0.5, 0.8333, 0.3574], ["N", 0.5, 0.3333, 0.3574], ["N", 0.6667, 0.6667, 0.3574], ["N", 0.8333, 1.0, 0.3574], ["N", 0.6667, 0.1667, 0.3574], ["N", 0.8333, 0.5, 0.3574], ["N", 0.0, 0.8333, 0.3574], ["N", 1.0, 0.3333, 0.3574], ["H", 0.3333, 1.0, 0.336], ["H", 0.1667, 0.1667, 0.336], ["H", 0.3333, 0.5, 0.336], ["H", 0.5, 0.8333, 0.336], ["H", 0.6667, 0.6667, 0.336], ["H", 0.6667, 0.1667, 0.336], ["H", 0.8333, 0.5, 0.336], ["H", 0.0, 0.8333, 0.336], ["H", 1.0, 0.3333, 0.336], ["Ga", 0.0025, 0.5, 0.0004], ["Ga", 0.1643, 0.8309, 0.0004], ["Ga", 0.0015, 0.9996, 0.9999], ["Ga", 0.1683, 0.3321, 0.9972], ["Ga", 0.3352, 0.6656, 0.9991], ["Ga", 0.3386, 0.1711, 0.9988], ["Ga", 0.5014, 0.5001, 0.9992], ["Ga", 0.6676, 0.8285, 0.999], ["Ga", 0.5005, 0.9981, 0.0068], ["Ga", 0.6678, 0.3346, 0.0025], ["Ga", 0.8373, 0.6706, 0.0013], ["Ga", 0.8323, 0.16, 0.9985], ["N", 0.1685, 0.6658, 0.0134], ["N", 0.3334, 0.9999, 0.013], ["N", 0.1688, 0.1668, 0.0127], ["N", 0.3327, 0.4984, 0.0127], ["N", 0.5019, 0.8317, 0.0137], ["N", 0.5014, 0.3345, 0.0144], ["N", 0.6682, 0.6647, 0.0138], ["N", 0.8334, 0.9967, 0.0132], ["N", 0.6689, 0.1653, 0.0136], ["N", 0.8383, 0.5025, 0.0142], ["N", 0.0027, 0.836, 0.0145], ["N", 0.999, 0.3306, 0.0121], ["Ga", 0.167, 0.6663, 0.0543], ["Ga", 0.3316, 0.0005, 0.0548], ["Ga", 0.1668, 0.1672, 0.0536], ["Ga", 0.3328, 0.4989, 0.0536], ["Ga", 0.5003, 0.8311, 0.055], ["Ga", 0.4994, 0.334, 0.0546], ["Ga", 0.6665, 0.666, 0.0543], ["Ga", 0.8334, 0.9993, 0.054], ["Ga", 0.669, 0.1679, 0.0552], ["Ga", 0.8349, 0.5013, 0.0548], ["Ga", 0.0, 0.8341, 0.0548], ["Ga", 0.0005, 0.3329, 0.0536], ["N", 0.0, 0.5, 0.068], ["N", 0.1667, 0.8333, 0.068], ["N", 0.0, 0.0, 0.068], ["N", 0.1667, 0.3333, 0.068], ["N", 0.3333, 0.6667, 0.068], ["N", 0.3333, 0.1667, 0.068], ["N", 0.5, 0.5, 0.068], ["N", 0.6667, 0.8333, 0.068], ["N", 0.5, 0.0, 0.068], ["N", 0.6667, 0.3333, 0.068], ["N", 0.8333, 0.6667, 0.068], ["N", 0.8333, 0.1667, 0.068], ["Ga", 0.0, 0.5, 0.109], ["Ga", 0.1667, 0.8333, 0.109], ["Ga", 0.0, 0.0, 0.109], ["Ga", 0.1667, 0.3333, 0.109], ["Ga", 0.3333, 0.6667, 0.109], ["Ga", 0.3333, 0.1667, 0.109], ["Ga", 0.5, 0.5, 0.109], ["Ga", 0.6667, 0.8333, 0.109], ["Ga", 0.5, 0.0, 0.109], ["Ga", 0.6667, 0.3333, 0.109], ["Ga", 0.8333, 0.6667, 0.109], ["Ga", 0.8333, 0.1667, 0.109], ["N", 0.1667, 0.6667, 0.1225], ["N", 0.3333, 1.0, 0.1225], ["N", 0.1667, 0.1667, 0.1225], ["N", 0.3333, 0.5, 0.1225], ["N", 0.5, 0.8333, 0.1225], ["N", 0.5, 0.3333, 0.1225], ["N", 0.6667, 0.6667, 0.1225], ["N", 0.8333, 1.0, 0.1225], ["N", 0.6667, 0.1667, 0.1225], ["N", 0.8333, 0.5, 0.1225], ["N", 0.0, 0.8333, 0.1225], ["N", 1.0, 0.3333, 0.1225], ["Ga", 0.1667, 0.6667, 0.1635], ["Ga", 0.3333, 1.0, 0.1635], ["Ga", 0.1667, 0.1667, 0.1635], ["Ga", 0.3333, 0.5, 0.1635], ["Ga", 0.5, 0.8333, 0.1635], ["Ga", 0.5, 0.3333, 0.1635], ["Ga", 0.6667, 0.6667, 0.1635], ["Ga", 0.8333, 1.0, 0.1635], ["Ga", 0.6667, 0.1667, 0.1635], ["Ga", 0.8333, 0.5, 0.1635], ["Ga", 0.0, 0.8333, 0.1635], ["Ga", 1.0, 0.3333, 0.1635], ["N", 0.0, 0.5, 0.177], ["N", 0.1667, 0.8333, 0.177], ["N", 0.0, 0.0, 0.177], ["N", 0.1667, 0.3333, 0.177], ["N", 0.3333, 0.6667, 0.177], ["N", 0.3333, 0.1667, 0.177], ["N", 0.5, 0.5, 0.177], ["N", 0.6667, 0.8333, 0.177], ["N", 0.5, 0.0, 0.177], ["N", 0.6667, 0.3333, 0.177], ["N", 0.8333, 0.6667, 0.177], ["N", 0.8333, 0.1667, 0.177], ["Ga", 0.0, 0.5, 0.2181], ["Ga", 0.1667, 0.8333, 0.2181], ["Ga", 0.0, 0.0, 0.2181], ["Ga", 0.1667, 0.3333, 0.2181], ["Ga", 0.3333, 0.6667, 0.2181], ["Ga", 0.3333, 0.1667, 0.2181], ["Ga", 0.5, 0.5, 0.2181], ["Ga", 0.6667, 0.8333, 0.2181], ["Ga", 0.5, 0.0, 0.2181], ["Ga", 0.6667, 0.3333, 0.2181], ["Ga", 0.8333, 0.6667, 0.2181], ["Ga", 0.8333, 0.1667, 0.2181], ["N", 0.1667, 0.6667, 0.2315], ["N", 0.3333, 1.0, 0.2315], ["N", 0.1667, 0.1667, 0.2315], ["N", 0.3333, 0.5, 0.2315], ["N", 0.5, 0.8333, 0.2315], ["N", 0.5, 0.3333, 0.2315], ["N", 0.6667, 0.6667, 0.2315], ["N", 0.8333, 1.0, 0.2315], ["N", 0.6667, 0.1667, 0.2315], ["N", 0.8333, 0.5, 0.2315], ["N", 0.0, 0.8333, 0.2315], ["N", 1.0, 0.3333, 0.2315], ["H", 0.3333, 1.0, 0.2529], ["H", 0.1667, 0.1667, 0.2529], ["H", 0.3333, 0.5, 0.2529], ["H", 0.5, 0.8333, 0.2529], ["H", 0.6667, 0.6667, 0.2529], ["H", 0.6667, 0.1667, 0.2529], ["H", 0.8333, 0.5, 0.2529], ["H", 0.0, 0.8333, 0.2529], ["H", 1.0, 0.3333, 0.2529], ["O", 0.8659, 0.785, 0.7057], ["Ga", 0.0532, 0.8893, 0.7096], ["Ga", 0.2133, 0.745, 0.7468], ["O", 0.3948, 0.2831, 0.7172], ["Dy", 0.669, 0.4948, 0.6582], ["Dy", 0.9342, 0.1711, 0.8685], ["O", 0.897, 0.5848, 0.6729], ["O", 0.483, 0.0504, 0.6746], ["O", 0.0416, 0.3994, 0.857], ["Dy", 0.9691, 0.3046, 0.9349], ["Ga", 0.2608, 0.4726, 0.7723], ["O", 0.7066, 0.0364, 0.8529], ["O", 0.6567, 0.8108, 0.9614], ["O", 0.4846, 0.9878, 0.623], ["O", 0.1662, 0.9567, 0.9164], ["O", 0.4695, 0.9845, 0.8072], ["O", 0.4002, 0.8936, 0.7402], ["O", 0.3639, 0.6671, 0.6276], ["O", 0.1492, 0.3135, 0.959], ["Ga", 0.0141, 0.8436, 0.9416], ["Dy", 0.1823, 0.1575, 0.9338], ["O", 0.6749, 0.5316, 0.7447], ["Ga", 0.4528, 0.0249, 0.7711], ["Dy", 0.5081, 0.172, 0.7114], ["O", 0.3393, 0.678, 0.9612], ["O", 0.6864, 0.8821, 0.6314], ["O", 0.8594, 0.1835, 0.6264], ["Ga", 0.7295, 0.8936, 0.8337], ["Ga", 0.1691, 0.5572, 0.8768], ["O", 0.2839, 0.0831, 0.834], ["Ga", 0.4953, 0.8227, 0.7198], ["O", 0.1084, 0.025, 0.7382], ["O", 0.7469, 0.4704, 0.9166], ["O", 0.798, 0.1821, 0.7999], ["Dy", 0.8257, 0.432, 0.8794], ["O", 0.574, 0.2912, 0.865], ["Ga", 0.515, 0.4735, 0.7224], ["O", 0.6023, 0.8644, 0.9078], ["O", 0.8238, 0.137, 0.9602], ["O", 0.8816, 0.818, 0.9133], ["Dy", 0.4827, 0.8493, 0.6563], ["O", 0.1701, 0.3542, 0.6249], ["Ga", 0.1582, 0.9653, 0.7712], ["Ga", 0.9725, 0.237, 0.7123], ["Dy", 0.5291, 0.3636, 0.9346], ["O", 0.4065, 0.928, 0.8683], ["O", 0.0003, 0.1464, 0.9103], ["Dy", 0.9752, 0.1407, 0.7892], ["O", 0.2781, 0.6486, 0.8456], ["O", 0.5842, 0.5873, 0.691], ["O", 0.2051, 0.8298, 0.7799], ["O", 0.2287, 0.4555, 0.6731], ["O", 0.4084, 0.4295, 0.8432], ["O", 0.171, 0.9921, 0.682], ["O", 0.096, 0.8782, 0.8589], ["Ga", 0.7858, 0.2318, 0.7637], ["Ga", 0.4868, 0.134, 0.6415], ["O", 0.5014, 0.5036, 0.9611], ["Ga", 0.4815, 0.3899, 0.8746], ["O", 0.2185, 0.2706, 0.7752], ["O", 0.3501, 0.7072, 0.6964], ["O", 0.8415, 0.2601, 0.8977], ["Dy", 0.6221, 0.6832, 0.7762], ["Dy", 0.869, 0.5321, 0.7166], ["O", 0.0676, 0.1689, 0.8328], ["O", 0.8192, 0.6465, 0.6258], ["O", 0.9983, 0.0052, 0.6294], ["Dy", 0.2598, 0.8335, 0.8273], ["Ga", 0.0761, 0.0055, 0.8346], ["O", 0.572, 0.303, 0.798], ["O", 0.4202, 0.5081, 0.7497], ["Dy", 0.3622, 0.2654, 0.8075], ["O", 0.5625, 0.7586, 0.8501], ["Ga", 0.2135, 0.5168, 0.7083], ["O", 0.32, 0.1311, 0.6286], ["Dy", 0.3043, 0.0443, 0.8801], ["Dy", 0.1849, 0.6821, 0.9346], ["O", 0.3507, 0.2418, 0.9006], ["Dy", 0.4849, 0.6506, 0.9305], ["Ga", 0.0187, 0.456, 0.8205], ["O", 0.1593, 0.3229, 0.722], ["O", 0.9983, 0.5027, 0.9593], ["Ga", 0.5496, 0.8928, 0.8737], ["O", 0.2141, 0.5797, 0.7461], ["O", 0.5259, 0.5151, 0.9029], ["O", 0.9991, 0.4173, 0.7016], ["O", 0.6268, 0.3087, 0.6295], ["O", 0.0073, 0.5182, 0.6259], ["O", 0.8846, 0.925, 0.8557], ["O", 0.4125, 0.5937, 0.7981], ["Ga", 0.9818, 0.6594, 0.6405], ["O", 0.6844, 0.3511, 0.9648], ["O", 0.8234, 0.6267, 0.8603], ["Ga", 0.8335, 0.5087, 0.9495], ["O", 0.6344, 0.8886, 0.6897], ["O", 0.8886, 0.1653, 0.7457], ["O", 0.1503, 0.8194, 0.9622], ["O", 0.0434, 0.5888, 0.8977], ["O", 0.8376, 0.4175, 0.7591], ["O", 0.4892, 0.4896, 0.6298], ["Ga", 0.2349, 0.2228, 0.7377], ["Ga", 0.9177, 0.7977, 0.8769], ["O", 0.0513, 0.6405, 0.8207], ["O", 0.2828, 0.5865, 0.907], ["Ga", 0.3328, 0.4941, 0.6417], ["O", 0.9993, 0.9861, 0.9608], ["O", 0.9272, 0.1472, 0.6776], ["O", 0.0908, 0.3952, 0.7936], ["O", 0.7516, 0.8886, 0.7971], ["O", 0.0393, 0.9674, 0.7967], ["O", 0.1331, 0.8295, 0.6285], ["Ga", 0.8671, 0.5967, 0.8251], ["Dy", 0.634, 0.1821, 0.828], ["O", 0.8677, 0.6781, 0.9628], ["Ga", 0.7014, 0.4431, 0.7759], ["Ga", 0.8528, 0.0336, 0.6456], ["Ga", 0.4088, 0.5962, 0.8364], ["O", 0.6634, 0.3686, 0.6959], ["O", 0.6071, 0.1474, 0.7494], ["Ga", 0.6998, 0.7737, 0.7038], ["Ga", 0.1507, 0.9962, 0.6452], ["Dy", 0.0137, 0.3614, 0.654], ["O", 0.8283, 0.406, 0.8299], ["Dy", 0.7997, 0.956, 0.932], ["O", 0.6197, 0.7855, 0.738], ["O", 0.3424, 0.11, 0.7689], ["O", 0.3576, 0.19, 0.9611], ["O", 0.0742, 0.7438, 0.7257], ["O", 0.7583, 0.6039, 0.7975]]}, "definitions": "The barrier for holes is the channel's valence edge less the insulator's, and that for electrons is the insulator's conduction edge less the channel's. By our own rule, the glass's valence edge passes over one filled level for every 20 anions, which in oxides usually puts it 0.2 to 0.7 eV under the highest, and with nitrogen can put it further. Its conduction edge passes over up to as many empty levels that are spread over fewer than ten atoms.", "run_times": ["r²SCAN and HSE06 on the channel's crystal in our DFT code (4 atoms): 11 s on 16 vCPUs (Intel Xeon).", "melt, quench and vibrations of the glass with PET-MAD, 6 runs (110 atoms): 1,735 to 2,980 s each on 4 vCPUs (AMD EPYC).", "r²SCAN relaxation of the glass in our DFT code, 6 runs (110 atoms): 299 to 1,157 s each on 16 vCPUs (Intel Xeon).", "levels of the glass in our DFT code, once with HSE06 and twice with dielectric-dependent PBE0, 6 runs (110 atoms): 525 to 899 s each on 16 vCPUs (Intel Xeon).", "melt and quench of the insulator on the channel with PET-MAD, 10 runs (297 atoms): 724 to 2,977 s each on 16 vCPUs (AMD EPYC, Intel Xeon).", "r²SCAN relaxation of the stack in our DFT code, 10 runs (387 atoms): 393 to 1,155 s each on 16 vCPUs (Intel Xeon)."]}